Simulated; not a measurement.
{"defect": "a dangling bond on As, backed by one As, one Ga and one In", "passivant": "NH₂", "place": "0.9 Å into the In₀.₅Ga₀.₅As from interface 1, the upper As-terminated (001) face of In₀.₅Ga₀.₅As under Al₂O₃", "stack": "Al₂O₃ on As-terminated In₀.₅Ga₀.₅As(001)", "series": ["one dangling bond's passivants (at H105, a dangling bond on As, backed by one As, one Ga and one In) in a stack of Al₂O₃ on As-terminated In₀.₅Ga₀.₅As(001), by the passivant", "NH₂ on the dangling bonds in a stack of Al₂O₃ on As-terminated In₀.₅Ga₀.₅As(001)"], "model": "The clean cell has 247 atoms and is 11.8 × 11.7 Å in the plane. It repeats 20 Å of In₀.₅Ga₀.₅As and 12 Å of amorphous Al₂O₃, with no vacuum. The cell is a periodic stack of 20 Å of In₀.₅Ga₀.₅As(001), at its own r²SCAN lattice in the plane, and 12 Å of amorphous Al₂O₃, of about 3.2 g/cm³. The alloy is ordered, with In and Ga in alternate planes that are normal to the interface. The channel's two faces have 13 As–Al and 4 As–H bonds, and 4 As–As between their own atoms. The film has just enough oxygen to close every shell. The learned potentials NEP89 and PET-MAD melted the film and cooled it over about 110 ps, with restraints that kept the faces' chosen bonds, the layers and a small dipole, and kept it from crystallising. It was chosen from several such quenches for a clean gap and a weak field in the channel, in r²SCAN. r²SCAN made and undid 12 defects in it, to let it settle, and relaxed its atoms and its period. A real interface has many local structures, and this is only one model. Its faces' As was allowed to bond to the film's metal but not to O, which sets a large dipole. Seven As atoms there are threefold. In HSE06 the film's bands, and probably its defects' levels with them, lie 1.7 eV lower against the channel than on a cation-terminated (001) face, and the barrier for electrons is 1.1 eV in place of 2.8. Measured barriers are nearer the latter.", "method": "Plane-wave PAW DFT in our DFT code, with waves that fade out about a cutoff of 510 eV and end at 561, the one k-point (¼, ¼, ¼) and 0.01 eV of Gaussian smearing. The meta-GGA r²SCAN and the screened hybrid HSE06 each relaxed all the atoms, at a fixed lattice. The learned potential PET-MAD, which knows no charge, relaxed 8 starts of the bare defect and 64 with the passivant, and proposed their forms. Rough neutral single points, and then the relaxed states' orbitals, suggested which charges could be stable with the Fermi level between about -1.6 and 1.4 eV on HSE06's scale below. No charge past ±4 was tried, nor past ±2 in a cell that differs from the clean one only by an O atom or an added H. r²SCAN relaxed the likeliest forms, and any that were built by rule, with the charge +1, 0 or −1 when bare and 0 with the passivant. In each charge that the passivated one held, it also relaxed any new form among the lowest two that another learned potential found from those forms and 32 or more distortions. For the passivated defect that search had two rounds, whose starts and forms are counted together, repeats included. The second had more and other distortions, and handed up to twice as many forms to r²SCAN. HSE06 relaxed the lowest of them, and further starts. Each charge's lowest state was then solved again with a free spin and a search for lower electronic states. A charge counts only if it stays at the defect, and its periodic images are removed by this study's own solution of Komsa and Pasquarello's model for layered dielectrics. The single points are only of the charges that HSE06 holds. So small a cell can't show a shallow level. A layer's band edges are calculated apart, in the same functional on a k-mesh, and lined up by the potential at its inner atoms. They are the bulk material's, and lack a thin layer's confinement, though a monolayer's are those of the lone sheet. A crystal's have r²SCAN's shift from spin–orbit coupling, which nothing else has, and a glass's lie in the tails of its bands. No energy has vibrations or temperature.", "known_errors": "Against 10 measured activation energies of H₂'s reaction with dangling bonds and of the H's loss, with zero-point terms, HSE06 was 0.35 eV off on average (16% of their size). That missed our marks, but beat predicting no change between like cases. The others' mean misses were: HISS 0.36 eV (17%), r²SCAN 0.39 eV (18%). At the Si and Ge of a channel, its barriers counted from H₂ in the gas were on average 0.33 eV too low (21%), and its energies to free an H atom 0.48 eV too high (18%). Some of the measured barriers count from H₂ dissolved in the oxide, which could move that first error by 0.1 eV (6%) either way. Those are all in Si, SiGe, SiC or SiO₂, and no other material's, passivant's or step's energy was checked. r²SCAN's anharmonic X–H stretches were on average 2.6% from 12 measured ones, some of them on free surfaces. That failed our check, as it did no better between like cases than predicting no change. Against 10 measured levels of dangling bonds at Si and SiC under SiO₂, HSE06 was 0.58 eV off on average (28% of the gap). That failed our check, as it did no better between like cases than predicting no change. On Si its +1/0 levels were on average 0.31 eV too low (28%), and its 0/−1 levels 0.13 eV too high (12%). On SiC those of a C adatom over a second-layer C, which may not be the measured centre, were 2.01 eV too high (62%). Against 46 measured levels of main-group defects in bulk crystals, placed in the middle of such stacks' channels, HSE06 gave a value for 43, and was 0.13 eV off on average (7% of the gap). That missed our marks, but beat predicting no change between like cases. Against 24 measured levels of transition metals placed likewise, HSE06 was 0.18 eV off on average (13% of the gap). That passed our check. Against 9 measured levels in insulators, which are less surely assigned, HSE06 gave a value for 7, and was 0.54 eV off on average (8% of the insulator's calculated gap), mostly too low. That missed our marks, but beat predicting no change between like cases. Against 36 measured valence offsets at insulators, HSE06 was 0.73 eV off on average (36% of their size), mostly too low. That missed our marks, but beat predicting no change between like cases. HSE06's isotropic hyperfine couplings were a median of 22% from 9 measured ones. That missed our marks, but beat predicting no change between like cases. This stack's HSE06 barrier for holes from In₀.₅Ga₀.₅As into amorphous Al₂O₃, as a mean over its interfaces, is 1.17 eV (44%) over one laboratory's measurement. This stack's HSE06 barrier for electrons from the valence edge of In₀.₅Ga₀.₅As into amorphous Al₂O₃, as a mean over its interfaces, is 1.76 eV (52%) under the median of 2 laboratories' measurements. A 4×4 k-mesh moved r²SCAN's formation energies of seven defects by up to 0.03 eV (about 1%) in a stack on Si that is 12 Å wide, and a Si vacancy's by 0.18 eV (about 5%) in one of 11 Å. The search for forms had one round unless the method says two, and it can miss a lower one, above all in a glass. After one round, a harder search put some charge over 0.1 eV lower in r²SCAN in 18 of 70 random defects, by 0.55 eV on average (19% of those formation energies) and up to 1.3. After two, a third round did so in 8 of 50 others, by 0.47 eV on average (23% of those formation energies) and up to 1.0. A state with fewer than two unpaired electrons had our DFT code's light search for lower electronic states, and its standard one lowered none of 180 such states. In 139 defects, VASP's r²SCAN levels on the same structures differed by 0.02 eV on average (0.8% of the first layer's HSE06 gap). In 73 cases drawn at random, a wider search from another seed found a passivated form over 0.1 eV lower in r²SCAN for 21, by up to 3.44 eV (74% of its binding energy). In 69 cases, VASP's r²SCAN binding energy on the same structures differed by 0.03 eV on average (0.5%).", "notes": ["The stack was built round an H atom at this site, so a larger passivant may have less room than one that was there as the insulator grew.", "In each charge the search preferred forms in which the passivant stays as a cap on that atom. One with other bonds can be lower.", "In HSE06 the passivant isn't only a cap, as it also bonds to other atoms: in charge 0, Al200. Such a charge's energies aren't those of one bond.", "Bare: In r²SCAN the search found a lower electronic state for charge +1, whose energy is given without a relaxation of its own.", "Bare: At a level outside the gap of In₀.₅Ga₀.₅As, one of the two charges would in time give its carrier to those bands. It stays at the defect here, since this thin cell's gap is wider or its own atoms hold it.", "With the passivant: No other charge was run, as no form had an orbital at the defect that could take one in that range. This cell can't show a shallow level.", "With the passivant: The defect may have further levels in its own layer's wider gap, since a charge whose orbital lies in the bands of In₀.₅Ga₀.₅As can't be kept on it here.", "With the passivant: In charge 0 it lies 0.1 Å into the amorphous Al₂O₃ from interface 1, the upper As-terminated (001) face of In₀.₅Ga₀.₅As under Al₂O₃."], "conventions": "Edges, levels and orbitals count from each functional's own valence edge of In₀.₅Ga₀.₅As, where that layer comes nearest to the bare defect. A built-in field makes that edge vary with depth, which moves any energy that changes the charge. A binding energy is what it takes to remove the passivant, and a reaction energy is negative where passivation gives energy off. An energy at an edge or at mid-gap has the Fermi level there in In₀.₅Ga₀.₅As, and each defect in its lowest held charge. Atoms keep their numbers in the clean stack, added ones follow those, and z runs across the layers. Each near atom is at its periodic image nearest the defect, so a bond may cross the cell's edge. An IAO charge is an atom's charge in our DFT code's intrinsic atomic orbitals.", "band_edges_eV": {"HSE06": {"In₀.₅Ga₀.₅As": {"valence": 0.0, "conduction": 0.52}, "amorphous Al₂O₃": {"valence": -4.07, "conduction": 1.37}}, "HISS": {"In₀.₅Ga₀.₅As": {"valence": 0.0, "conduction": 0.84}, "amorphous Al₂O₃": {"valence": -4.67, "conduction": 1.84}}, "TASK": {"In₀.₅Ga₀.₅As": {"valence": 0.0, "conduction": 0.83}, "amorphous Al₂O₃": {"valence": -3.77, "conduction": 2.35}}, "r²SCAN": {"In₀.₅Ga₀.₅As": {"valence": 0.0, "conduction": 0.19}, "amorphous Al₂O₃": {"valence": -3.41, "conduction": 0.96}}, "G₀W₀ from HSE06, in the bulk crystal, on HSE06's scale, with no like correction to the defect's levels": {"known_error": "G₀W₀'s edges aren't shown to be better than the hybrids'. It has no vertex terms or vibrations, its gap of Si is 1.41 eV, or 26% over the 1.12 measured at room temperature, and a start from r²SCAN made seven crystals' gaps 6 to 15% narrower.", "In₀.₅Ga₀.₅As": {"valence": -0.53, "conduction": 0.14}}}, "binding_energy_eV": {"against a free NH₂ radical": {"at the valence edge": {"HISS": 2.85, "r²SCAN": 2.83}, "at mid-gap": {"HSE06": 2.72, "HISS": 2.76, "r²SCAN": 2.73}, "at the conduction edge": {"HSE06": 2.46, "HISS": 2.34, "r²SCAN": 2.64}}}, "reaction_energy_at_mid-gap_eV": {"exchanging atoms with N₂ molecules and H₂ molecules": {"HSE06": -1.24, "HISS": -1.4, "r²SCAN": -1.25}, "from NH₃, giving off 1/2 H₂": {"HSE06": -0.13, "HISS": -0.18, "r²SCAN": -0.26}}, "effect on the gap of In₀.₅Ga₀.₅As": {"bare, it has a deep level in the gap; with the passivant, it is neutral across the gap": ["HSE06", "HISS"], "bare, it has the charge −1 across the gap, as a fixed charge or an ionised acceptor; with the passivant, it is neutral across the gap": ["r²SCAN"]}, "lowest_held_charges_as_the_Fermi_level_rises_through_that_gap": {"bare": {"HSE06": ["0", "−1"], "HISS": ["0", "−1"], "TASK": ["0", "−1"], "r²SCAN": ["−1"]}, "passivated": {"HSE06": ["0"], "HISS": ["0"], "r²SCAN": ["0"]}}, "charge_transition_levels_eV": {"passivated": "No deep level was found."}, "agreement_of_the_functionals": {"spread_of_the_binding_energy_at_mid-gap": "0.04 eV, or 1% of HSE06's binding energy", "all_give_the_reaction_with_the_elements_one_sign": true, "all_give_one_effect_on_the_gap": false}, "bare_at_mid-gap_in_HSE06": [{"charge": "−1", "net_spin_moment_mu_B": 0, "atoms": [{"atom": "As99", "bonds_angstrom": {"Ga92": 2.514, "As104": 2.521, "In91": 2.601}, "bond_angles_degrees": [96.7, 101.8, 112.6], "iao_charge": -0.21, "iao_charge_in_the_clean_stack": 0.06}], "largest_move_of_a_host_atom_angstrom": {"within 5 Å": 0.51, "beyond": 0.11}, "included_correction_for_periodic_images_eV": 0.05}], "passivated_in_HSE06": [{"charge": "0", "net_spin_moment_mu_B": 0, "atoms": [{"atom": "N248", "bonds_angstrom": {"H250": 1.019, "H249": 1.02, "As99": 1.95, "Al200": 2.176}, "bond_angles_degrees": [95.8, 101.4, 102.2, 102.5, 103.4, 145.6], "iao_charge": -0.73}, {"atom": "H249", "bonds_angstrom": {"N248": 1.02}, "iao_charge": 0.31}, {"atom": "H250", "bonds_angstrom": {"N248": 1.019}, "iao_charge": 0.31}, {"atom": "As99", "bonds_angstrom": {"N248": 1.95, "As104": 2.504, "Ga92": 2.597, "In91": 2.641}, "bond_angles_degrees": [99.7, 102.7, 103.1, 112.2, 118.3, 119.4], "iao_charge": 0.32, "iao_charge_in_the_clean_stack": 0.06}], "new_bonds_angstrom": {"As99–N248": 1.95, "Al200–N248": 2.18, "N248–H249": 1.02, "N248–H250": 1.02}, "largest_move_of_a_host_atom_angstrom": {"within 5 Å": 0.38, "beyond": 0.14}, "included_correction_for_periodic_images_eV": 0.0, "near_atoms_angstrom": {"N248": [0.14, -0.35, 0.31], "H249": [-0.55, 0.16, 0.86], "H250": [0.95, 0.27, 0.33], "As99": [-0.54, -0.08, -1.5], "Al200": [0.63, -1.81, 1.85], "O170": [1.27, -0.29, 2.63], "As104": [-2.46, 1.45, -1.0], "O229": [-1.06, -1.4, 2.68], "Ga92": [1.52, 0.9, -2.74], "O153": [-0.04, -3.24, 0.75], "O217": [-1.67, 1.05, 2.97], "Al185": [-0.29, -0.01, 3.58], "In91": [-1.72, -2.24, -2.45], "O128": [2.4, -2.57, 1.5], "As100": [3.27, 1.66, -1.1], "Al119": [2.78, 0.48, 3.16], "Al210": [-3.36, 0.38, 2.75], "Al190": [-0.73, 2.56, 3.5], "In89": [-1.42, 3.55, -2.28], "O228": [0.51, 1.56, 4.23], "O151": [4.07, -0.3, 2.19], "As83": [0.06, 2.31, -4.12], "As88": [-3.22, -0.8, -4.04]}}], "hydrogen's_vibrations_in_r²SCAN": {"charge": "0", "stretches_with_only_that_bond's_atoms_moving_per_cm": [{"bond": "N248–H250", "length_angstrom": 1.022, "with_H": {"harmonic": 3404, "anharmonic_fundamental": 3238}, "with_D": {"harmonic": 2487, "anharmonic_fundamental": 2399}}]}, "higher_forms_with_the_passivant": {"charge 0": {"r²SCAN": [{"eV_higher": 1.02, "net_spin_moment_mu_B": 0, "new_bonds_angstrom": {"As99–N248": 2.04, "Al118–O183": 2.11, "O140–Al230": 1.92, "Al185–N248": 1.98, "O206–Al234": 2.02, "O219–Al236": 2.14, "N248–H249": 1.02, "N248–H250": 1.02}, "broken_bonds_angstrom": {"O140–Al185": 3.12}}, {"eV_higher": 1.32, "net_spin_moment_mu_B": 0, "new_bonds_angstrom": {"Ga92–N248": 2.05, "As99–N248": 1.97, "N248–H249": 1.02, "N248–H250": 1.01}, "broken_bonds_angstrom": {"Ga92–As99": 3.03}}]}}, "run_times": ["r²SCAN relaxation in our DFT code, 6 runs (246 to 247 atoms): 70 to 496 s each on 16 vCPUs (AMD EPYC).", "search of the defect's forms with the learned potential PET-MAD, 3 runs (246 to 249 atoms): 125 to 515 s each on 16 vCPUs (AMD EPYC).", "r²SCAN single point with a search for lower states in our DFT code (247 atoms): 108 s on 32 vCPUs (AMD EPYC).", "r²SCAN rough single points on the proposed forms in our DFT code, 7 runs (246 to 249 atoms): 52 to 343 s each on 16 vCPUs (AMD EPYC, Intel Xeon, Intel Xeon 6975P-C, Intel Xeon Platinum 8375C).", "r²SCAN single point with a search for lower states in our DFT code, 2 runs (246 to 249 atoms): 17 to 37 s each on one H100.", "r²SCAN single point with a search for lower states in our DFT code, 2 runs (246 atoms): 21 s each on one H200.", "HSE06 relaxation in our DFT code (247 atoms): 280 s on 32 vCPUs (AMD EPYC).", "HSE06 single point with a search for lower states in our DFT code, 4 runs (246 to 247 atoms): 54 to 70 s each on one H200.", "HSE06 relaxation in our DFT code, 3 runs (246 atoms): 25 to 45 s each on one H200.", "HISS single point with a search for lower states in our DFT code, 3 runs (246 to 247 atoms): 81 to 253 s each on one H200.", "HISS single point with a search for lower states in our DFT code, 2 runs (246 to 249 atoms): 79 to 83 s each on one H100.", "TASK single point with a search for lower states in our DFT code, 4 runs (246 to 247 atoms): 102 to 271 s each on 32 vCPUs (AMD EPYC).", "r²SCAN relaxation in our DFT code, 10 runs (249 atoms): 16 to 25 s each on one H100.", "relaxations with a learned potential, and not DFT, 2 runs (249 atoms): 7 to 8 s each on one shared H100.", "HSE06 relaxation in our DFT code (249 atoms): 23 s on one H100.", "HSE06 single point with a search for lower states in our DFT code (249 atoms): 59 s on one H100.", "r²SCAN displacements of hydrogen in our DFT code (249 atoms): 540 s on 16 vCPUs (AMD EPYC)."]}